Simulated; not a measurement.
{"formula": "C12H21N2NaS", "space_group": "P-1", "property": "spin–orbit splittings at the band edges", "method": {"name": "r²SCAN with spin–orbit coupling", "program": "dft", "known_error": "In our tests on 11 semiconductors with no atom heavier than tellurium, r²SCAN's split-off energies were typically 5% under the measured ones (in Carrier and Wei, arXiv:cond-mat/0403409), while its gaps are usually too narrow, and its spin splittings have had only one test against measurement (Sakano et al., arXiv:1205.3005)."}, "notes": ["The bands, and so the gap, were made self-consistent with spin–orbit coupling, with no atom moved.", "The crystal has an inversion, which with time reversal keeps every level twofold, so no band's spins are split.", "Coordinates of k are in the reciprocal axes of the conventional cell.", "The remaining notes are on the crystal's structure and ground state.", "The gap in r²SCAN+rVV10 is typically 20 to 30% too narrow, by our tests."], "structure": {"cell": {"a": 5.891, "b": 10.936, "c": 11.636, "alpha": 62.13, "beta": 87.03, "gamma": 81.14}, "sites": [["Na", "2i", 0.2085, 0.1532, 0.4073], ["C", "2i", 0.0148, 0.1109, 0.8023], ["C", "2i", 0.0204, 0.8911, 0.3139], ["C", "2i", 0.0787, 0.5211, 0.6971], ["C", "2i", 0.169, 0.8552, 0.1327], ["C", "2i", 0.1754, 0.2178, 0.0876], ["C", "2i", 0.2359, 0.4093, 0.1206], ["C", "2i", 0.2416, 0.8589, 0.3703], ["C", "2i", 0.2565, 0.4448, 0.4256], ["C", "2i", 0.2977, 0.4606, 0.2139], ["C", "2i", 0.3892, 0.8239, 0.1862], ["C", "2i", 0.425, 0.8258, 0.3023], ["C", "2i", 0.4578, 0.7807, 0.8383], ["N", "2i", 0.1603, 0.4123, 0.3314], ["N", "2i", 0.2954, 0.2583, 0.1681], ["H", "2i", -0.0097, 0.2359, 0.0993], ["H", "2i", 0.0511, 0.4354, 0.1008], ["H", "2i", 0.0936, 0.4064, 0.7377], ["H", "2i", 0.1257, 0.077, 0.6403], ["H", "2i", 0.1572, 0.5447, 0.7658], ["H", "2i", 0.1406, 0.855, 0.0415], ["H", "2i", 0.1873, 0.0836, 0.8436], ["H", "2i", 0.1758, 0.5627, 0.608], ["H", "2i", 0.1593, 0.4034, 0.5149], ["H", "2i", 0.2277, 0.1071, 0.1167], ["H", "2i", 0.2124, 0.2788, -0.0165], ["H", "2i", 0.2484, 0.5585, 0.3887], ["H", "2i", 0.2778, 0.576, 0.1621], ["H", "2i", 0.3181, 0.4666, 0.0263], ["H", "2i", 0.3622, 0.7514, 0.7795], ["H", "2i", 0.3998, 0.73, 0.9397], ["H", "2i", 0.435, 0.395, 0.4478], ["H", "2i", 0.4025, 0.1995, 0.6574], ["H", "2i", 0.4184, 0.8939, 0.8005], ["H", "2i", 0.4778, 0.4229, 0.2454], ["H", "2i", 0.4648, 0.2029, 0.8629], ["S", "2i", 0.2879, 0.8598, 0.5177]], "relaxed_in": "r²SCAN+rVV10", "starting_structure": "a measured one from the Crystallography Open Database"}, "values": {"r²SCAN_gap_without_the_coupling_eV": 3.3, "r²SCAN_gap_with_the_coupling_eV": 3.3, "valence_top_at": "zone-boundary point k = (0.5, 0.5, 0.5)", "conduction_bottom_at": "zone-boundary point k = (0, 0, 0.5)", "valence_spin_splitting_meV": 0, "valence_spin_splitting_coefficient_α_eV_Å": 0, "conduction_spin_splitting_meV": 0, "conduction_spin_splitting_coefficient_α_eV_Å": 0}, "ground_state": {"method": "r²SCAN+rVV10", "program": "dft", "energy_above_hull_meV_per_atom": 129, "magnetic_order": "none"}, "notes_on_the_results": {"notes": ["Without the coupling, neither edge is a threefold level that lies clear of the other bands, so no split-off energy is given.", "The remaining notes are on the crystal's structure and ground state.", "Its volume ends 6% smaller than in the measured structure from which it began. The calculation leaves out thermal and zero-point expansion."]}, "run_times": {"this_property": ["r²SCAN single point, 2 runs (74 atoms): 8 s (16 k-points) and 32 s (72 k-points) on 16 vCPUs (AMD EPYC).", "r²SCAN single point with band energies, 3 runs (74 atoms, 16 k-points): from 14 s (bands at 15 k-points) to 37 s (bands at 82 k-points) on 16 vCPUs (AMD EPYC), summing to 76 s.", "r²SCAN+SOC single point with band energies (74 atoms, 16 k-points, with a search for the band edges over many further k-points): 42 s on 16 vCPUs (AMD EPYC).", "Together these used 42 vCPU-minutes."]}}